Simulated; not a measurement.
{"formula": "Sr2Mn2Cu15", "space_group": "R-3m", "property": "magnetic ground state among collinear orders", "method": {"name": "r²SCAN", "program": "dft", "known_error": "On metals of V to Ni other than oxides and halides in our tests, it told rightly whether a magnet has a net moment or is an antiferromagnet in 82 of 96, made strong magnets' net moments 14% too large on average, and gave moments to 13 of 22 that have no magnetic order. Its competing phases and elements may have used any of our builds. Put on one zero, their energies agreed within 0.13 meV per atom in nine of ten, but about one magnetic run in fifty ended in another state."}, "notes": ["The moments are spins alone, and a site's is that within a sphere whose radius is about 0.4 of its atom's shortest bond.", "Plain r²SCAN's moments in the antiferromagnetic metals that we tested were about right where the measured ones are large, but 1 to 2 μB too high where those are about 2 μB or less. Plain r²SCAN also gives moments, small or large, to many metals that have no magnetic order."], "caution": "Some of these results are doubtful; see the notes after them.", "values": {"magnetic_order": "antiferromagnetic", "kind_of_order_is_decided_in_this_method": true, "net_moment_μB_per_formula_unit": 0.0, "site_moments_μB": {"Mn": [3.8, -3.8]}, "list_of_orders": [{"order": "the ground state's order (spins opposed in all of the Mn–Mn pairs at 2.56 Å and all at 5.28 Å)", "energy_meV_per_magnetic_atom": -144}, {"order": "spins opposed in all of the Mn–Mn pairs at 2.56 Å and 2/3 at 5.28 Å", "energy_meV_per_magnetic_atom": -112}, {"order": "spins opposed in all of the Mn–Mn pairs at 2.56 Å and 1/3 at 5.28 Å", "energy_meV_per_magnetic_atom": -82}, {"order": "spins opposed in all of the Mn–Mn pairs at 2.56 Å and none at 5.28 Å", "energy_meV_per_magnetic_atom": -71}, {"order": "parallel spins", "energy_meV_per_magnetic_atom": 0}]}, "structure": {"cell": {"a": 8.652, "c": 12.688}, "sites": [["Sr", "6c", 0, 0, 0.3473], ["Mn", "6c", 0, 0, 0.0961], ["Cu", "9d", 0.5, 0, 0.5], ["Cu", "18f", 0.2888, 0, 0], ["Cu", "18h", 0.1634, 0.8366, 0.176]], "relaxed_in": "r²SCAN", "starting_structure": "a calculated one from the Alexandria database"}, "ground_state": {"method": "r²SCAN", "program": "dft", "energy_above_hull_meV_per_atom": 29}, "notes_on_the_results": {"notes": ["By their coarse meshes of k-points, the list's energies can be several meV off.", "Spins are opposed in all of the Mn–Mn pairs at 2.44 Å. The spins form alternating (012) layers, 1.9 to 3.0 Å apart.", "This is the lowest state found from eight collinear starts. The list's distances and energies, per Mn, are from rougher runs with fewer k-points, on the structure relaxed from parallel spins. With the two compared states relaxed and with the full k-points, this state lies 153 meV per Mn below parallel spins. The list leaves out further states, from −63 up."]}}